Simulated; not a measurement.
{"formula": "La3V2N6", "space_group": "I4/mmm", "property": "surface energy and work function", "of": {"face": "(0 0 1)", "termination": "N, with La at 0.31 Å beneath it as cut"}, "method": {"name": "r²SCAN on a slab", "program": "dft", "known_error": "In our r²SCAN tests, work functions were 0.2 eV too low on average and up to 0.7 (37 faces of 16 crystals), and five elements' mean surface energies within 21% of measurement; compounds' are untested."}, "notes": ["The surface stress is rough: in our test on one face of a metal, it went from 0.8 to 1.9 N/m with the mesh and the thickness.", "The cut breaks 26.3 La–La (4.01 Å) and 13.2 La–N (2.60 Å) bonds per nm², for the two new faces together.", "The slab is bare and stoichiometric. A learned potential (PET-OMat) chose its cut and starting positions, from which r²SCAN relaxed it. A reconstruction may have been missed, and no other thickness was tried."], "values": {"surface_energy_J_per_m2": 0.79, "work_function_eV": 1.84, "tensile_surface_stress_averaged_over_directions_N_per_m": 1.3, "outer_atoms_move_out_from_slab_middle_A": {"N": -0.02}}, "structure": {"cell": {"a": 3.898, "c": 20.021}, "sites": [["La", "2a", 0, 0, 0], ["La", "4e", 0, 0, 0.1774], ["V", "4e", 0, 0, 0.3964], ["N", "4e", 0, 0, 0.3071], ["N", "8g", 0, 0.5, 0.0872]], "relaxed_in": "r²SCAN", "starting_structure": "a measured one from the Crystallography Open Database", "slab": {"atoms": 22, "thickness_A": 20.0, "surface_cell": {"a": 3.9, "b": 3.9, "gamma": 90.0}}}, "ground_state": {"method": "r²SCAN", "program": "dft", "energy_above_hull_meV_per_atom": 0, "magnetic_order": "none"}, "run_times": {"this_property": ["The learned potential PET-OMat, first guess at the structure, which DFT may not use (11 atoms): 11 s on 4 vCPUs (AMD EPYC).", "The learned potential PET-OMat, screening and relaxations of candidate slabs, 3 runs (at most 112 atoms): from 1.8 min (1 face) to 7.4 min (12 faces) on 16 vCPUs (AMD EPYC), summing to 11 min.", "r²SCAN relaxation in a fixed cell, 3 runs (cell with vacuum): from 16 s (22 atoms, 100 k-points, 5 steps) to 1.7 min (44 atoms, 40 k-points, 8 steps) on 16 vCPUs (AMD EPYC), summing to 3.1 min.", "r²SCAN single point, 5 runs: from 17 s (22 atoms, 196 k-points, cell with vacuum) to 73 s (44 atoms, 70 k-points, cell with vacuum) on 16 vCPUs (AMD EPYC), summing to 4.0 min.", "r²SCAN single point (11 atoms, 1,372 k-points): 45 s on 4 vCPUs (Intel Xeon 6975P-C).", "Together these used 5.0 vCPU-hours.", "These runs were for 3 cuts of its faces together."]}}